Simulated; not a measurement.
{"formula": "ThOSe", "space_group": "P4/nmm", "property": "large polarons", "method": {"name": "r²SCAN, by Fröhlich's model and Feynman's solution of it, from the band masses, the Born charges and the vibrations at Γ", "program": "dft", "known_error": "In our tests on six simple semiconductors and halides, the electrons' coupling lay within 20% of the value that follows from measurements in five (listed by Devreese, arXiv:cond-mat/0004497) and was half of it in CuCl (whose measured phonon we took from memory), and holes, edges of d or f bands and compounds of Pb, Bi or Po weren't tested."}, "notes": ["Spin–orbit coupling is left out. Where an edge is made of the levels of Th or Se, other than s levels, it can change that carrier's mass severalfold, and the other values change with the mass.", "Masses are in electron masses, at the polar phonons' energy from each band edge, and α is the Fröhlich coupling. The model leaves out short-range forces, which can trap a carrier whatever its α.", "The remaining notes are on the crystal's structure and ground state.", "The gap in r²SCAN is typically 20 to 30% too narrow, by our tests.", "With spin–orbit coupling a gap in r²SCAN is usually too narrow, so it needn't be nearer the real one than the gap without."], "caution": "Some of these results are doubtful; see the notes after them.", "structure": {"origin_choice": 2, "cell": {"a": 4.038, "c": 7.071}, "sites": [["Th", "2c", 0.25, 0.25, 0.1876], ["O", "2a", 0.75, 0.25, 0], ["Se", "2c", 0.25, 0.25, 0.6384]], "relaxed_in": "r²SCAN", "starting_structure": "a measured one from the Crystallography Open Database"}, "values": {"electron_frohlich_coupling": 1.24, "electron_polaron_binding_meV": 53, "electron_polaron_mass_m_e": 0.64, "hole_frohlich_coupling": 1.17, "hole_polaron_binding_meV": 50, "hole_polaron_mass_m_e": 0.59, "mean_longitudinal_polar_phonon_meV": 42}, "ground_state": {"method": "r²SCAN", "program": "dft", "energy_above_hull_meV_per_atom": 0, "magnetic_order": "none"}, "notes_on_the_results": {"notes": ["ε∞ is 7.52 and ε₀ is 24.8, and 1/ε∞ − 1/ε₀, as a mean over directions, is 0.0926. The longitudinal polar modes that screen most lie between 21 and 66 meV. One mean stands for them only roughly.", "Electrons, at Γ: the conductivity mass is 0.50, and α uses ⟨√m⟩² = 0.53. Summed over the polar modes, α is 1.24, and with a mean phonon of 42 meV the length √(ħ/2mω) is 13.1 Å. The polaron is bound by 53.3 meV, and its mass is 0.64.", "Holes, at Γ: the conductivity mass is 0.47, and α uses ⟨√m⟩² = 0.47, over 2 bands. Summed over the polar modes, α is 1.17, and with a mean phonon of 42 meV the length √(ħ/2mω) is 13.8 Å. The polaron is bound by 50.3 meV, and its mass is 0.59. By direction and band, the masses run from about 0.17 to 0.91 or more, so one mass stands for them only roughly.", "With so narrow a calculated gap, ε∞ and a light band's mass can be far off, and the polarons' values with them."]}, "run_times": {"this_property": ["r²SCAN DFPT Γ-point phonons, permittivity and Born charges with their ground state (6 atoms, 192 k-points, further k-points of its own for the field's response): 34 s on 16 vCPUs (AMD EPYC).", "r²SCAN single point with band energies (6 atoms, 72 k-points, bands at 49 k-points): 10 s on 4 vCPUs (Intel Xeon).", "Together these used 9.7 vCPU-minutes."]}}